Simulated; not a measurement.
{"formula": "P2N6H10S", "space_group": "P2_1/c", "property": "electric field gradients and quadrupole couplings", "method": {"name": "r²SCAN+rVV10", "program": "dft", "known_error": "In our tests on 74 crystals, 83 quadrupole couplings of various elements lay typically 10% from the measured ones, and within 25% four times in five, though small ones can be far off."}, "notes": ["The gradients are for atoms at rest. Vzz is the tensor's principal value of largest size. A coupling is the size of eQVzz/h, for the isotope's tabulated quadrupole moment Q (Stone, IAEA, INDC(NDS)-0833, 2021). A site's number counts its element's sites in the structure's order.", "Our tests had no ²H, and no ¹⁴N in a molecule. Where water or a CH₃, NH₃ or NH₄ group turns, a measured coupling is an average, and can be far smaller.", "The remaining notes are on the crystal's structure and ground state.", "In a crystal of molecules, the gap in r²SCAN+rVV10 was typically 35 to 45% narrower than by G₀W₀ in our tests."], "structure": {"cell": {"a": 9.954, "b": 7.555, "c": 9.862, "beta": 107.38}, "sites": [["P", "4e", 0.1345, 0.0851, 0.2152], ["P", "4e", 0.3074, 0.6985, 0.6583], ["N", "4e", 0.0125, 0.5631, 0.2424], ["N", "4e", 0.0803, 0.2203, 0.0761], ["N", "4e", 0.1689, 0.6159, 0.6813], ["N", "4e", 0.2995, 0.5895, 0.1267], ["N", "4e", 0.339, 0.6026, 0.523], ["N", "4e", 0.4389, 0.6881, 0.8076], ["H", "4e", -0.0053, 0.1758, -0.0031], ["H", "4e", 0.0186, 0.0389, 0.6769], ["H", "4e", 0.0581, 0.6766, 0.2208], ["H", "4e", 0.1569, 0.242, 0.5329], ["H", "4e", 0.2691, 0.542, 0.0261], ["H", "4e", 0.263, 0.5242, 0.4601], ["H", "4e", 0.2971, 0.4998, 0.2027], ["H", "4e", 0.3993, 0.6631, 0.4693], ["H", "4e", 0.4516, 0.5649, 0.8517], ["H", "4e", 0.4687, 0.2347, 0.7032], ["S", "4e", 0.2975, 0.2078, 0.3538]], "relaxed_in": "r²SCAN+rVV10", "starting_structure": "a calculated one from the Materials Project"}, "values": {"sites": {"P1": {"Vzz_1e21_V_per_m2": 0.89, "asymmetry": 0.49}, "P2": {"Vzz_1e21_V_per_m2": 1.9, "asymmetry": 0.75}, "N1": {"Vzz_1e21_V_per_m2": -7.68, "asymmetry": 0.1, "Vzz_axis": "at 75° to the line to its nearest atom, an H", "isotope": "14N", "quadrupole_coupling_size_MHz": 3.8, "highest_NQR_line_MHz": 2.94}, "N2": {"Vzz_1e21_V_per_m2": -7.26, "asymmetry": 0.06, "Vzz_axis": "at 75° to the line to its nearest atom, an H", "isotope": "14N", "quadrupole_coupling_size_MHz": 3.59, "highest_NQR_line_MHz": 2.75}, "N3": {"Vzz_1e21_V_per_m2": 5.66, "asymmetry": 0.55, "Vzz_axis": "at 27° to its shortest bond (to P)", "isotope": "14N", "quadrupole_coupling_size_MHz": 2.8, "highest_NQR_line_MHz": 2.48}, "N4": {"Vzz_1e21_V_per_m2": -8.92, "asymmetry": 0.01, "Vzz_axis": "at 85° to the line to its nearest atom, an H", "isotope": "14N", "quadrupole_coupling_size_MHz": 4.41, "highest_NQR_line_MHz": 3.32}, "N5": {"Vzz_1e21_V_per_m2": -8.44, "asymmetry": 0.11, "Vzz_axis": "at 82° to the line to its nearest atom, an H", "isotope": "14N", "quadrupole_coupling_size_MHz": 4.17, "highest_NQR_line_MHz": 3.25}, "N6": {"Vzz_1e21_V_per_m2": -7.46, "asymmetry": 0.06, "Vzz_axis": "at 73° to the line to its nearest atom, an H", "isotope": "14N", "quadrupole_coupling_size_MHz": 3.69, "highest_NQR_line_MHz": 2.82}, "H1": {"Vzz_1e21_V_per_m2": 3.14, "asymmetry": 0.14, "isotope": "2H", "quadrupole_coupling_size_MHz": 0.217, "highest_NQR_line_MHz": 0.17}, "H2": {"Vzz_1e21_V_per_m2": 3.37, "asymmetry": 0.16, "isotope": "2H", "quadrupole_coupling_size_MHz": 0.233, "highest_NQR_line_MHz": 0.184}, "H3": {"Vzz_1e21_V_per_m2": 3.19, "asymmetry": 0.17, "isotope": "2H", "quadrupole_coupling_size_MHz": 0.22, "highest_NQR_line_MHz": 0.174}, "H4": {"Vzz_1e21_V_per_m2": 3.44, "asymmetry": 0.13, "isotope": "2H", "quadrupole_coupling_size_MHz": 0.238, "highest_NQR_line_MHz": 0.186}, "H5": {"Vzz_1e21_V_per_m2": 3.59, "asymmetry": 0.17, "isotope": "2H", "quadrupole_coupling_size_MHz": 0.248, "highest_NQR_line_MHz": 0.197}, "H6": {"Vzz_1e21_V_per_m2": 3.59, "asymmetry": 0.18, "isotope": "2H", "quadrupole_coupling_size_MHz": 0.248, "highest_NQR_line_MHz": 0.197}, "H7": {"Vzz_1e21_V_per_m2": 3.49, "asymmetry": 0.17, "isotope": "2H", "quadrupole_coupling_size_MHz": 0.241, "highest_NQR_line_MHz": 0.191}, "H8": {"Vzz_1e21_V_per_m2": 3.28, "asymmetry": 0.18, "isotope": "2H", "quadrupole_coupling_size_MHz": 0.226, "highest_NQR_line_MHz": 0.18}, "H9": {"Vzz_1e21_V_per_m2": 3.42, "asymmetry": 0.13, "isotope": "2H", "quadrupole_coupling_size_MHz": 0.236, "highest_NQR_line_MHz": 0.185}, "H10": {"Vzz_1e21_V_per_m2": 3.43, "asymmetry": 0.14, "isotope": "2H", "quadrupole_coupling_size_MHz": 0.237, "highest_NQR_line_MHz": 0.186}, "S": {"Vzz_1e21_V_per_m2": 16.9, "asymmetry": 0.22, "isotope": "33S", "quadrupole_coupling_size_MHz": 28.4, "highest_NQR_line_MHz": 14.3}}}, "ground_state": {"method": "r²SCAN+rVV10", "program": "dft", "energy_above_hull_meV_per_atom": 0, "magnetic_order": "none"}, "notes_on_the_results": {"notes": ["By Löwdin's projections, N1's p orbital along the axis of Vzz holds 1.78 electrons, and the two across it 1.34 each on average; N4's p orbital along the axis of Vzz holds 1.82 electrons, and the two across it 1.34 each on average; N5's p orbital along the axis of Vzz holds 1.80 electrons, and the two across it 1.35 each on average. These counts move charge from anions to cations, so they compare only between sites with like neighbours, and to about 0.03 electron. In our tests such counts followed large changes of a gradient, but not always those of about 10%."]}, "run_times": {"this_property": ["r²SCAN+rVV10 single point with electric field gradients (76 atoms, 60 k-points): 16 s on 16 vCPUs (AMD EPYC).", "r²SCAN+rVV10 single point (76 atoms, 60 k-points): 29 s on 16 vCPUs (AMD EPYC).", "Together these used 12 vCPU-minutes."]}}